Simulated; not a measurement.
{"formula": "Li2LaPuO2Se2", "space_group": "P4mm", "property": "Bader charges", "method": {"name": "r²SCAN, with Bader's analysis of the density", "program": "our DFT code", "known_error": "In our tests on over 100 crystals, our DFT code's and VASP's mean charges of an element differed by 0.01 e in the median, and by about 0.3 e at most, in perchlorates, where our DFT code's match a calculation with all the electrons."}, "notes": ["A Bader charge is not an oxidation state: in a salt it's usually smaller, and in an alloy it also counts how the atoms share the space.", "Our own script averages the atoms' charges, and gives any maximum of the density on a bond between two like atoms of a non-metal or metalloid to those atoms.", "The values leave out spin–orbit coupling.", "The remaining notes are on the crystal's structure and ground state.", "A partly filled 5f shell has several states in r²SCAN, and a calculation can end in one that is up to 0.1 eV per atom above the lowest, with another gap and another ranking of the magnetic orders.", "r²SCAN puts the filled 5f levels of plutonium too high and the empty ones too low, so the real gap may be much wider than r²SCAN's.", "The ground state's two gaps alone don't show whether spin–orbit coupling has inverted the bands.", "With spin–orbit coupling a gap in r²SCAN is usually too narrow, unless the bands are inverted, so it needn't be nearer the real one than the gap without.", "r²SCAN can choose the wrong magnetic order, or give one to a crystal that really has none."], "caution": "The crystal's structure or ground state is in some doubt; see the notes after the results.", "values": {"mean_charges_e": {"Li": 0.87, "La": 2.05, "Pu": 2.02, "O": -1.34, "Se": -1.57}, "mean_basin_volumes_Å3": {"Li": 3.5, "La": 19.8, "Pu": 19.9, "O": 12.8, "Se": 37.8}}, "structure": {"cell": {"a": 4.05, "c": 9.022}, "sites": [["Li", "2c", 0.5, 0, 0], ["La", "1a", 0, 0, 0.3699], ["Pu", "1b", 0.5, 0.5, 0.6372], ["O", "2c", 0.5, 0, 0.5079], ["Se", "1a", 0, 0, 0.8302], ["Se", "1b", 0.5, 0.5, 0.1742]], "relaxed_in": "r²SCAN", "starting_structure": "a calculated one from the Open Quantum Materials Database"}, "ground_state": {"method": "r²SCAN", "program": "our DFT code", "energy_above_hull_meV_per_atom": 12, "magnetic_order": "ferromagnetic", "kind_of_order_is_decided_in_this_method": false}, "notes_on_the_results": {"notes": ["The remaining notes are on the crystal's structure and ground state.", "The ground state's moments on plutonium are the spins alone, without the orbital moments that spin–orbit coupling brings. The real moments on plutonium, and their order, may be quite different, or they may vanish.", "The magnetic order is undecided, since an order that lay near or below parallel spins in rougher runs has no final run on this structure.", "A distortion to a lower symmetry shifts atoms by up to 0.01 Å, which is averaged out in the structure that is given."]}, "run_times": {"this_property": ["Our DFT code, r²SCAN single point with Bader charges (16 atoms, 120 k-points, spin-polarised): 67 s on 16 vCPUs (Intel Xeon)."]}}